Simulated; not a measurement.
{"formula": "CaSc2In9", "space_group": "P4/mmm", "property": "plasma frequency and Fermi velocity", "method": {"name": "r²SCAN", "program": "The DFT code and BoltzTraP2 26.3.1", "known_error": "In our tests on 28 metals, its plasma frequencies missed the measured ones by 13% in the median and were mostly too high, most of all in the magnets Fe and FeSn, at 1.7 and 2.6 times the measured."}, "notes": ["BoltzTraP2 interpolated the bands from 1200 irreducible k-points. The sums over the Fermi surface are at 300 K, without spin–orbit coupling. The plasma frequency is Drude's, unscreened. All electrons are taken to have one mean free path λ, which isn't calculated. Correlations that make electrons heavier are left out."], "structure": {"cell": {"a": 4.548, "c": 13.688}, "sites": [["Ca", "1a", 0, 0, 0], ["Sc", "2g", 0, 0, 0.3406], ["In", "1c", 0.5, 0.5, 0], ["In", "2e", 0, 0.5, 0.5], ["In", "2h", 0.5, 0.5, 0.3359], ["In", "4i", 0, 0.5, 0.1747]], "relaxed_in": "r²SCAN", "starting_structure": "a calculated one from the Alexandria database"}, "values": {"plasma_frequency_eV": 5.54, "rms_fermi_velocity_1e5_m_per_s": 7.58, "resistivity_times_mean_free_path_1e-16_ohm_m2": 13.1, "lowest_plasma_frequency_eV": 5.53, "highest_plasma_frequency_eV": 5.58, "resistivity_times_mean_free_path_along_best_axis_1e-16_ohm_m2": 13.1, "resistivity_times_mean_free_path_along_worst_axis_1e-16_ohm_m2": 13.1}, "ground_state": {"method": "r²SCAN", "program": "dft", "energy_above_hull_meV_per_atom": 19, "magnetic_order": "none"}, "notes_on_the_results": {"notes": ["The plasma frequency is 5.53 eV in the ab plane and 5.58 along c, with a root mean square of 5.54. On their own k-mesh, these sums have 0.48 states per eV and atom at the Fermi level."]}, "run_times": {"this_property": ["r²SCAN single point with band energies (12 atoms, 144 k-points, bands at 40 k-points): 22 s on 4 vCPUs (AMD EPYC).", "r²SCAN single point with band energies, 8 runs (12 atoms, 144 k-points): from 10 s (bands at 84 k-points) to 52 s (bands at 1,200 k-points) on 16 vCPUs (AMD EPYC), summing to 3.7 min.", "BoltzTraP2, band interpolation and Boltzmann transport, 5 runs (12 atoms, 8 bands): from 9 s (40 irreducible k-points) to 23 s (1,200 irreducible k-points) on 4 vCPUs (AMD EPYC), summing to 67 s.", "Together these used 65 vCPU-minutes."]}}